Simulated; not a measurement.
{"formula": "CoV3O8", "space_group": "Iba2", "property": "magnetic ground state among collinear orders", "method": {"name": "r²SCAN+U (U = 2.3 eV on Co and 1 eV on V)", "program": "dft", "known_error": "On oxides and halides with a U in our tests, it told rightly whether a magnet has a net moment or is an antiferromagnet in 158 of 184, missed measured ordered moments by 0.3 μB on average, and gave an order to 10 of 11 that really have none. Its competing phases and elements may have used any of our builds. Put on one zero, their energies agreed within 0.13 meV per atom in nine of ten, but about one magnetic run in fifty ended in another state."}, "notes": ["The moments are spins alone, and a site's is that within a sphere whose radius is about 0.4 of its atom's shortest bond.", "A label such as V2 counts that element's sites, in the structure's order.", "In our tests on oxides, the gap in r²SCAN with a U missed measured ones by 0.5 eV on average, and was about as often too wide as too narrow."], "caution": "Some of these results are doubtful; see the notes after them.", "structure": {"cell": {"a": 9.84, "b": 14.275, "c": 8.431}, "sites": [["Co", "8c", 0.1732, 0.1568, 0], ["V", "8c", 0.0562, 0.2978, 0.3081], ["V", "8c", 0.1594, 0.1505, 0.6186], ["V", "8c", 0.1679, 0.477, 0.8133], ["O", "8c", 0.0113, 0.1112, 0.5629], ["O", "8c", 0.0177, 0.4201, 0.3166], ["O", "8c", 0.0868, 0.2321, 0.7993], ["O", "8c", 0.146, 0.2635, 0.4711], ["O", "8c", 0.1508, 0.2729, 0.1464], ["O", "8c", 0.2209, 0.4174, 0.6606], ["O", "8c", 0.2245, 0.0807, 0.8019], ["O", "8c", 0.2256, 0.4237, 0.9758]], "relaxed_in": "r²SCAN+U (U = 2.3 eV on Co and 1 eV on V)", "starting_structure": "a calculated one from the Materials Project"}, "values": {"magnetic_order": "antiferromagnetic", "kind_of_order_is_decided_in_this_method": false, "net_moment_μB_per_formula_unit": 0.0, "site_moments_μB": {"Co": [2.56, -2.56], "V2": [0.72, -0.72], "O1": [0.09, -0.09], "O7": [0.04, -0.04]}, "list_of_orders": [{"order": "spins opposed in all of the Co–V2 pairs at 3.22 Å, none at 3.36 Å, none at 3.42 Å and none at 4.50 Å", "energy_meV_per_magnetic_atom": -0.2}, {"order": "the ground state's order (spins opposed in all of the Co–V2 pairs at 3.22 Å, none at 3.36 Å, none at 3.42 Å and all at 4.50 Å)", "energy_meV_per_magnetic_atom": -0.1}, {"order": "parallel spins", "energy_meV_per_magnetic_atom": 0}, {"order": "spins opposed in none of the Co–V2 pairs at 3.22 Å, none at 3.36 Å, none at 3.42 Å and all at 4.50 Å", "energy_meV_per_magnetic_atom": 0.0}, {"order": "spins opposed in none of the Co–V2 pairs at 3.22 Å, none at 3.36 Å, all at 3.42 Å and all at 4.50 Å", "energy_meV_per_magnetic_atom": 8.3}]}, "ground_state": {"method": "r²SCAN+U", "program": "dft", "energy_above_hull_meV_per_atom": 0}, "notes_on_the_results": {"notes": ["By their coarse meshes of k-points, the list's energies can be several meV off.", "The magnetic order is undecided, since the lowest states are too close to rank with confidence. One of them has a net moment of 4.0 μB per formula unit, and the values are for another. Spins are opposed in all of the Co–V2 pairs at 3.22 Å and in none at 3.36 Å. The pairs that O bridges at over 140° are Co–O–V at 3.42 Å (141°), all parallel.", "This is the lowest state found from 21 collinear starts. The list's distances and energies, per magnetic atom, are from rougher runs with fewer k-points, on the structure relaxed from parallel spins. With the full k-points, and relaxed only where that promised a gain, this state lies 0.1 meV per magnetic atom below parallel spins. Relaxing this order promised next to no gain, so its structure is the one to which the parallel start relaxed. The order that is lowest in the list has no final run to set against this one, so the pattern of the opposed spins is in doubt. The gap depends on the order: in r²SCAN+U and on the same k-points, another state, with a net moment of 4.0 μB per formula unit, has a gap that is 0.11 eV narrower. In the rougher runs, an opposed order at −0.2 meV per magnetic atom has a gap in r²SCAN+U that is 0.16 eV wider than parallel spins'. The list leaves out further states, from +0.2 up. The atoms that count as magnetic here are all of the Co and 1/3 of the V.", "The electrons with a U may settle in several states, and this is the lowest that a search found in this cell."]}}